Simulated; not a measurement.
{"formula": "BaCo(CO3)F2", "space_group": "P6_3", "property": "magnetic ordering temperature, exchange couplings and magnons", "method": {"name": "r²SCAN+U (U = 2.3 eV on Co) fit to collinear orders' energies, with a classical Monte Carlo", "program": "The DFT code and UppASD 6.0.2", "known_error": "On oxides and fluorides with a U it was mostly too low, and came within a quarter of the measured ordering temperature for 7 of 9 in our first test but only 1 of 11 in a second, where it gave 0.1 to 2 times the measured one, and it was far too high for a ferromagnetic iodide."}, "notes": ["These values belong to the calculated collinear order, which may well not be the real one, and another order would have others.", "The couplings are from the energies of collinear orders, with the relaxed crystal held. 14 runs were made, in cells of up to 64 atoms. The k-meshes have 12 to 24 points.", "The model leaves out anisotropy, which can hold a collinear order against a small gain.", "The Curie–Weiss temperature is much rougher than an ordering temperature, and can have the wrong sign where couplings compete.", "A coupling's neighbours are the number of such pairs that an atom of its first site has, on average.", "With the same couplings, quantum spins S would have mean-field and Curie–Weiss temperatures (S + 1)/S times as large as these classical ones.", "With a U the couplings and magnons may still be too strong. Classical spins order too low, which can hide that in the temperature.", "The remaining notes are on the crystal's structure and ground state.", "In our tests on oxides, the gap in r²SCAN with a U missed measured ones by 0.5 eV on average, and was about as often too wide as too narrow.", "r²SCAN+U can choose the wrong magnetic order, or give one to a crystal that really has none.", "With a U, an order of the d orbitals can distort a crystal far more than it really does."], "caution": "Some of these results are doubtful; see the notes after them.", "values": {"neel_temperature_K": null, "mean_field_temperature_K": null, "curie_weiss_temperature_K": -21, "model_keeps_the_order": false, "magnon_bandwidth_meV": null, "mean_spins_with_what_they_induce_μB": {"Co": 3.0}, "chief_couplings": [{"pair": "Co–Co", "distance_Å": 4.87, "neighbours": 4, "spins": "opposed", "J_meV": -0.91}, {"pair": "Co–Co", "distance_Å": 4.87, "neighbours": 2, "spins": "parallel", "J_meV": -0.89}, {"pair": "Co–Co", "distance_Å": 5.66, "neighbours": 6, "spins": "33% opposed", "J_meV": 0.01}]}, "structure": {"cell": {"a": 4.866, "c": 9.827}, "sites": [["Ba", "2a", 0, 0, 0], ["Co", "2b", "1/3", "2/3", 0.248], ["C", "2b", "1/3", "2/3", 0.7585], ["O", "6c", 0.1082, 0.3768, 0.7583], ["F", "2b", "1/3", "2/3", 0.0482], ["F", "2b", "1/3", "2/3", 0.4575]], "relaxed_in": "r²SCAN+U (U = 2.3 eV on Co)", "starting_structure": "a calculated one from the Open Quantum Materials Database"}, "ground_state": {"method": "r²SCAN+U", "program": "dft", "energy_above_hull_meV_per_atom": 11, "magnetic_order": "antiferromagnetic"}, "notes_on_the_results": {"notes": ["They are fitted to E = −Σ J e·e over pairs of unit vectors, so a positive J favours parallel spins. There are 7 couplings, out to 7.5 Å, which take in those of longer bonds. Of the couplings, 1 is too small to tell from none, and taken as none. The fit has no separate term for 2 bonds within that reach, the shortest at 7.46 Å, so their couplings are either missing or taken in by others. The fit misses the energies by 0.00 meV per spin, where those energies span 3.7 meV per spin.", "All of one atom's couplings add up to: Co +1.87 meV. In such a sum each counts as positive where it favours this order. In the model, parallel spins lie 3.6 meV per spin above this order, with the structure held.", "Cooled in UppASD, the model ends in a spiral or canted state, 0.42 meV per spin below this order. That gain is 30.8% of the cooled state's energy. In that state the Co–Co pairs at 4.87 Å that are parallel in this order have a mean cosine of −0.50, and the Co–Co pairs at 4.87 Å that are opposed in this order have a mean cosine of −0.50.", "In a classical Monte Carlo (UppASD) the cooled state orders at 3.2 K, against 10 K in mean field. Since that state isn't the collinear order that was calculated, neither of its temperatures is given as a value. In two directions or three the order has next to no stiffness against a slow twist, since its couplings are weak there, or cancel. The Monte Carlo's figure then rests on what little holds the order together, and on the shape of the sample that was simulated, so it isn't given as a value. Whether and where the real crystal orders would also depend on quantum fluctuations and on the anisotropy, which is left out.", "The remaining notes are on the crystal's structure and ground state.", "The crystal's relaxation began in space group P6_3/m with 16 atoms in the primitive cell, and didn't keep that symmetry."]}, "run_times": {"this_property": ["r²SCAN+U single point, 14 runs (spin-polarised): from 15 s (32 atoms, 24 k-points) to 49 s (64 atoms, 16 k-points) on 16 vCPUs (AMD EPYC), summing to 7.6 min.", "UppASD, classical Heisenberg Monte Carlo temperature scan with the model's ground state (4 spins and 24 couplings per cell, supercells of some thousands of spins): 78 s on 16 vCPUs (AMD EPYC).", "Together these used 2.4 vCPU-hours."]}}